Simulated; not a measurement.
{"formula": "La6AgN3", "space_group": "P2_1/m", "property": "Bader charges", "method": {"name": "r²SCAN+rVV10, with Bader's analysis of the density", "program": "our DFT code", "known_error": "In our tests on over 100 crystals, our DFT code's and VASP's mean charges of an element differed by 0.01 e in the median, and by about 0.3 e at most, in perchlorates, where our DFT code's match a calculation with all the electrons."}, "notes": ["Sites are numbered by element in the order of the structure's list, and are given only where an element's atoms differ by 0.05 e or more.", "A Bader charge is not an oxidation state: in a salt it's usually smaller, and in an alloy it also counts how the atoms share the space.", "Our own script averages the atoms' charges, and gives any maximum of the density on a bond between two like atoms of a non-metal or metalloid to those atoms.", "Electrons between the atoms, as in an electride, count as an atom's unless the density has a maximum there."], "caution": "The crystal's structure or ground state is in some doubt; see the notes after the results.", "values": {"mean_charges_e": {"Ag": -1.52, "La": 1.15, "N": -1.79}, "charges_of_unlike_sites_e": {"La1": 1.19, "La2": 1.12, "La3": 1.07, "La4": 1.52, "La5": 0.9, "La6": 1.11, "N1": -1.82, "N2": -1.75, "N3": -1.8}, "mean_basin_volumes_Å3": {"Ag": 34.6, "La": 28.3, "N": 16.0}}, "structure": {"cell": {"a": 11.651, "b": 3.705, "c": 12.59, "beta": 111.88}, "sites": [["Ag", "2e", 0.139, 0.25, 0.41], ["La", "2e", 0.0478, 0.25, 0.7864], ["La", "2e", 0.1408, 0.25, 0.0811], ["La", "2e", 0.4523, 0.25, 0.73], ["La", "2e", 0.6369, 0.25, 0.5828], ["La", "2e", 0.6839, 0.25, 0.0759], ["La", "2e", 0.8361, 0.25, 0.3821], ["N", "2e", 0.2613, 0.25, 0.7721], ["N", "2e", 0.5001, 0.25, 0.3887], ["N", "2e", 0.9088, 0.25, 0.0571]], "relaxed_in": "r²SCAN+rVV10", "starting_structure": "a calculated one from the Alexandria database"}, "ground_state": {"method": "r²SCAN+rVV10", "program": "our DFT code", "energy_above_hull_meV_per_atom": 106, "magnetic_order": "none", "kind_of_order_is_decided_in_this_method": false}, "notes_on_the_results": {"notes": ["The remaining notes are on the crystal's structure and ground state.", "The magnetic order is undecided, since the runs disagree on how the lowest states rank. No moments are counted, by the atomic spheres and the net moment, but the run that gives the ground state's energy is spin-polarised, which the real crystal may not be. Its spin density's absolute value adds up to 0.18 μB per atom. Other results here may be for a state without spin. A rougher run with a net moment of 2 μB held in the primitive cell lay 9.3 meV per atom lower, so a state with moments probably lies lower.", "One run lost its moments, probably by going astray, so a state with moments probably lies lower."]}, "run_times": {"this_property": ["Our DFT code, r²SCAN+rVV10 single point with Bader charges (20 atoms, 168 k-points, spin-polarised): 42 min on 16 vCPUs (Intel Xeon)."]}}